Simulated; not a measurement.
{"formula": "MgHSe", "space_group": "C2/m", "property": "refractive index and optical absorption", "method": {"name": "r²SCAN+rVV10 by independent particles, moved to HSE06's gap, without excitons, local fields, phonons or spin–orbit coupling", "program": "dft", "known_error": "In our tests on 54 crystals with direct gaps over 1.2 eV, it missed the refractive index measured below the gap by 3% on average, while Abbe numbers were about a quarter too high, and absorption near the edge was often only half the measured."}, "notes": ["Local fields would lower the index and the absorption most for light polarised perpendicular to its layers. In our tests on four layered semiconductors, that index less the one within the layers was 0.2 to 0.6 too high, so a large birefringence may be half the real one, and a small one many times too small or of the wrong sign.", "Coordinates of k are in the reciprocal axes of the conventional cell.", "The remaining notes are on the crystal's structure and ground state.", "The gap in r²SCAN+rVV10 is typically 20 to 30% too narrow, by our tests."], "structure": {"cell": {"a": 7.492, "b": 4.355, "c": 8.487, "beta": 108.7}, "sites": [["Mg", "4i", 0.1179, 0, 0.3639], ["H", "4g", 0, 0.0859, 0], ["Se", "4i", 0.2389, 0, 0.6977]], "relaxed_in": "r²SCAN+rVV10", "starting_structure": "a calculated one from the Alexandria database"}, "values": {"refractive_index_at_long_wavelengths": 1.93, "electronic_permittivity": 3.71, "refractive_index_at_589_nm": 1.99, "refractive_index_at_589_nm_by_polarisation": {"nearly perpendicular to the ab plane": 1.95, "at 8° from a": 2.0, "along b": 2.02}, "birefringence_at_long_wavelengths": 0.064, "birefringence_at_589_nm": 0.071, "abbe_number": 21, "onset_of_direct_absorption_at_1_per_μm_eV": 4.37, "onset_above_band_gap_eV": 0.22, "onset_of_direct_absorption_at_10_per_μm_eV": 4.87, "direct_absorption_at_589_nm_per_μm": 0, "efficiency_of_an_ideal_solar_cell_0.5_μm_thick_by_direct_absorption_percent": 0.0}, "ground_state": {"method": "r²SCAN+rVV10", "program": "dft", "energy_above_hull_meV_per_atom": 93, "magnetic_order": "none"}, "notes_on_the_results": {"notes": ["Every transition is moved up by 0.40 eV, which makes the least direct gap 4.20 eV, as in HSE06. The band gap in HSE06 is 4.15 eV, and without phonons nothing is absorbed between the two.", "The transition across r²SCAN+rVV10's least direct gap, at the zone-boundary point k = (0, 0, 0.5), is allowed: its Kane energy 2|p|²/m is 1.29 eV, as a mean over polarisations.", "Some polarisation reaches 1 per μm at 4.22 eV, and at 4.56 eV all of them do, a spread of 0.34 eV. The first polarisation lies nearly perpendicular to the ab plane and the last along b, 90° apart.", "Up to 11 eV, the mean ε₂, smoothed by 0.1 eV, has peaks of 8.5 at 6.3 eV and 8.2 at 8.1 eV.", "The onsets share the error of HSE06's gap. In our tests on crystals other than halides to which it gave 4 to 6 eV, HSE06 missed 14 measured band gaps by 0.4 eV on average, nearly always too narrow, and 28 edges of absorption by as much, either way."]}, "run_times": {"this_property": ["HSE06 single point with band energies (6 atoms, 42 k-points, bands at 5 k-points): 5 s on 16 vCPUs (Intel Xeon).", "r²SCAN+rVV10 single point with independent-particle optics (6 atoms, 144 k-points, 53 bands, k·p interpolation between the k-points): 42 s on 4 vCPUs (Intel Xeon).", "r²SCAN+rVV10 single point with independent-particle optics (6 atoms, 144 k-points, 1 k-point for the optics, 14 empty bands): 17 s on 4 vCPUs (Intel Xeon).", "Together these used 5.3 vCPU-minutes."]}}